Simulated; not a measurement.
{"material": "amorphous Sb₄₂Se₅₈", "family": "infrared chalcogenide glasses", "design": {"base": "Se", "second": "Sb", "second_percent": 42, "third": null, "third_percent": 0, "fourth": null, "fourth_percent": 0}, "nominal_atomic_percent": {"Sb": 42.0, "Se": 58.0}, "method": "One cell of this glass, which learned potentials quenched from the melt and DFT then relaxed. One cell's values scatter about the glass's. The melts were cooled under a load, which was chosen to bring six trial glasses near their measured densities. So fast a quench leaves more disorder than a real glass has, and the composition may really crystallise or unmix. VASP then calculated the cells in r²SCAN+rVV10 at one k-point, without spin. A cell counts as relaxed if no force is over 0.15 eV/Å. A learned potential proposes how the ions follow a strain or a field, and directions in which it slides are pinned. That can leave one cell's modulus a fifth too high. The moduli are Voigt's averages, an upper bound. Neighbours are counted within 0.4 Å of the sum of their covalent radii but not across four-membered rings, and their means are over the atoms. The mean bond length averages each kind of bond's median. The formation energy is from the elements' crystals and molecules, whose runs had their own cutoff and k-meshes, with no correction. The electrons' responses are plain r²SCAN's. The spectrum is of independent electrons on a finer mesh, with the empty bands raised by HSE06's shift. Tauc's line is fitted where α is 100,000 to 400,000 per cm. The index is at 1550 nm, from that spectrum alone. The index leaves out the defects' absorption, below the Tauc gap or under 0.25 eV in r²SCAN. A nearly gapless cell's index can be a fifth from the others'.", "check_against_measurements": {"summary": "Against measurements on chalcogenide films and glasses, this method's mean error, and its root-mean-square error in a change, were: density 3% low and 4% (32 cases, and 1 with no value); Young's modulus 14% low and 20% (32 cases); index 7% high and 11% (18 cases); dielectric constant κ 4% high and 24% (8 cases, and 2 with no value); Tauc gap 22% low and 29% (27 cases). Over amorphous materials of all sorts, they were 1% high and 2% for 50 bond lengths, and 1% high and 13% for 53 coordination numbers. Between like materials the Tauc gap did no better than predicting no change. There were too few cases to judge dielectric constant κ. No formation energy or thermal conductivity was compared.", "properties": {"density": {"bar": "met", "least_change_taken_as_resolved": "10%"}, "Young's modulus": {"bar": "missed, with an error in a change of 20%, against a bar of 13% and 44% for predicting no change", "least_change_taken_as_resolved": "22%"}, "refractive index": {"bar": "missed, with an error in a change of 11%, against a bar of 3.5% and 22% for predicting no change", "least_change_taken_as_resolved": "13%"}, "mean bond length": {"bar": "missed, with an error in a change of 2.7% among films, against a bar of 2% and 22% for predicting no change", "least_change_taken_as_resolved": "4%"}, "mean coordination number": {"bar": "missed, with an error in a change of 13% (15% among films), against a bar of 10% and 69% for predicting no change", "least_change_taken_as_resolved": "17%"}}, "failed": {"Tauc gap, between like materials": "an error in a change of 29%, against a bar of 9% and 24% for predicting no change"}}, "atoms_in_the_cell": {"Sb": 42, "Se": 58}, "density_g_per_cm3": 5.178, "youngs_modulus_gpa": 18.17, "mean_coordination": 2.54, "mean_bond_length_angstrom": 2.648, "formation_energy_ev_per_atom": -0.175, "bulk_modulus_gpa": 15.474, "shear_modulus_gpa": 6.965, "failures": [], "structure_from_the_learned_potential": {"cubic_cell_side_angstrom": 14.473, "positions_angstrom": {"Sb": [[1.329, 4.144, 2.554], [6.927, 2.173, 14.424], [3.358, 12.171, 8.369], [2.502, 11.512, 11.646], [5.984, 9.925, 9.499], [7.431, 2.037, 6.485], [4.23, 4.64, 10.956], [8.632, 13.453, 3.873], [9.564, 2.146, 1.076], [4.138, 13.096, 13.506], [10.844, 13.394, 14.025], [9.347, 10.338, 1.409], [6.151, 9.643, 3.008], [10.547, 5.769, 3.024], [13.454, 10.591, 9.013], [13.652, 4.459, 6.046], [7.885, 11.59, 7.035], [12.039, 6.483, 11.441], [10.002, 9.09, 9.946], [12.509, 12.014, 3.395], [12.462, 4.216, 14.418], [1.542, 8.07, 10.212], [1.221, 9.419, 6.167], [1.714, 9.889, 0.496], [11.863, 8.793, 4.773], [10.831, 2.389, 7.917], [4.329, 6.352, 4.057], [6.515, 3.261, 3.497], [3.768, 1.374, 8.662], [2.021, 13.673, 6.272], [7.694, 1.801, 10.708], [13.768, 0.67, 5.661], [7.999, 6.892, 1.368], [1.68, 6.112, 13.706], [8.681, 5.44, 9.98], [0.01, 2.25, 9.296], [0.278, 13.322, 1.954], [3.553, 5.587, 7.568], [3.576, 2.492, 14.424], [6.817, 10.557, 12.832], [14.033, 14.375, 12.365], [4.896, 12.964, 4.198]], "Se": [[11.835, 11.218, 0.914], [2.234, 0.168, 14.257], [3.578, 7.999, 8.609], [5.42, 11.238, 6.151], [11.088, 10.599, 8.054], [5.23, 13.797, 9.186], [3.275, 2.252, 11.156], [9.048, 0.355, 7.578], [8.015, 0.298, 12.822], [6.35, 4.845, 1.386], [1.02, 3.315, 0.059], [14.371, 8.618, 4.101], [6.328, 0.935, 2.335], [0.565, 0.981, 3.272], [1.387, 5.572, 10.664], [11.919, 2.595, 5.324], [8.033, 12.629, 1.481], [2.407, 12.038, 4.284], [6.049, 8.531, 0.619], [7.565, 11.726, 10.562], [3.823, 11.388, 0.973], [9.154, 3.001, 3.522], [8.843, 4.141, 6.93], [3.603, 2.829, 2.565], [11.113, 14.196, 3.467], [9.514, 6.764, 12.118], [2.05, 6.533, 1.845], [13.021, 4.372, 8.602], [14.167, 8.191, 8.029], [11.08, 6.328, 5.501], [3.831, 8.882, 3.839], [13.009, 0.318, 0.337], [2.086, 6.115, 5.458], [10.639, 6.837, 8.725], [13.407, 2.353, 11.69], [12.368, 9.062, 11.35], [1.019, 2.563, 6.241], [9.993, 3.204, 10.627], [5.749, 3.005, 8.29], [6.801, 3.929, 11.932], [4.189, 5.317, 13.459], [4.22, 0.587, 5.521], [7.567, 7.59, 3.858], [12.622, 4.29, 2.544], [9.361, 10.353, 13.292], [1.541, 13.316, 10.037], [5.691, 6.237, 6.33], [9.129, 11.06, 4.807], [0.432, 11.328, 13.207], [12.897, 0.384, 8.477], [2.919, 8.492, 13.175], [11.803, 13.085, 11.665], [14.275, 11.61, 6.601], [11.588, 8.129, 2.276], [7.79, 9.062, 7.761], [9.867, 4.388, 14.302], [12.888, 6.724, 13.976], [6.332, 8.349, 11.52]]}}, "structure_relaxed_by_dft": {"cubic_cell_side_angstrom": 14.595, "positions_angstrom": {"Sb": [[1.136, 4.703, 2.739], [6.83, 2.234, 14.478], [3.404, 12.178, 8.234], [2.969, 11.919, 11.748], [6.148, 10.263, 9.736], [7.502, 1.859, 6.692], [4.62, 4.417, 11.211], [8.726, 13.482, 3.736], [9.54, 2.044, 0.794], [4.282, 13.45, 13.888], [11.251, 13.104, 14.206], [9.472, 10.27, 1.708], [5.877, 9.726, 2.921], [10.384, 5.511, 2.996], [13.631, 10.692, 9.06], [13.708, 4.4, 5.966], [7.797, 11.887, 6.949], [12.249, 6.598, 11.433], [10.147, 9.315, 10.032], [12.671, 11.891, 3.14], [12.384, 4.171, 14.423], [1.505, 8.281, 10.496], [1.111, 9.369, 6.194], [1.625, 10.015, 0.19], [11.901, 8.556, 4.803], [10.91, 2.466, 8.02], [4.44, 6.437, 4.299], [6.599, 3.157, 3.491], [3.824, 1.291, 8.853], [1.973, 13.728, 6.228], [7.92, 1.943, 10.777], [13.804, 0.628, 5.628], [8.149, 7.624, 1.448], [1.645, 6.034, 13.715], [8.814, 5.678, 9.98], [0.011, 2.383, 9.3], [0.314, 13.448, 1.943], [3.571, 5.812, 7.899], [3.568, 2.645, 0.82], [7.088, 10.594, 13.144], [14.117, 0.077, 12.36], [4.814, 13.049, 4.084]], "Se": [[12.666, 11.104, 0.614], [2.33, 0.355, 14.59], [3.568, 8.244, 8.874], [5.418, 11.254, 5.999], [11.227, 10.886, 8.214], [5.326, 13.764, 9.006], [3.768, 1.956, 11.402], [9.155, 0.415, 8.138], [8.464, 0.46, 12.74], [6.494, 4.581, 1.373], [0.981, 3.435, 0.425], [14.41, 8.454, 4.117], [5.862, 1.012, 2.196], [0.43, 1.013, 3.264], [1.209, 5.794, 10.769], [11.963, 2.541, 5.303], [7.908, 12.494, 1.502], [2.317, 12.144, 4.193], [5.823, 8.412, 0.619], [7.743, 11.918, 10.931], [3.793, 11.404, 0.844], [9.148, 2.49, 3.372], [8.866, 4.02, 6.896], [3.228, 3.228, 3.328], [11.235, 14.051, 3.11], [9.712, 6.887, 12.127], [2.206, 6.792, 1.666], [13.175, 4.506, 8.544], [14.177, 8.286, 8.069], [11.15, 6.104, 5.473], [3.673, 8.912, 3.938], [13.185, 0.316, 0.256], [2.131, 6.166, 5.739], [10.678, 7.08, 8.692], [13.441, 2.498, 11.721], [12.578, 9.197, 11.378], [0.94, 2.463, 6.318], [10.161, 3.46, 10.621], [5.741, 2.985, 8.289], [7.073, 4.14, 12.175], [4.153, 5.212, 13.601], [4.182, 0.491, 5.465], [7.335, 7.742, 3.945], [12.517, 4.151, 2.419], [9.621, 10.191, 13.688], [1.791, 13.447, 10.018], [5.714, 6.43, 6.593], [9.262, 11.204, 4.904], [0.734, 11.634, 13.005], [13.047, 0.475, 8.583], [2.864, 8.473, 13.062], [12.021, 13.184, 11.739], [14.392, 11.64, 6.559], [11.484, 7.901, 2.303], [7.922, 9.446, 7.911], [9.795, 4.516, 14.507], [12.958, 6.683, 13.992], [6.436, 8.545, 11.635]]}}, "run_times": ["melt and quench on a learned NEP in LAMMPS, and an anneal on PET-MAD-S 1.6, 6 runs (100 atoms): 662 to 913 s each on 4 vCPUs (Intel Xeon).", "r²SCAN+rVV10 relaxation in VASP, 5 runs (100 atoms): 986 to 2,058 s each on 16 vCPUs (AMD EPYC, Intel Xeon).", "r²SCAN response to a field in VASP, 4 runs (100 atoms): 1,346 to 2,521 s each on 16 vCPUs (AMD EPYC, Intel Xeon).", "r²SCAN+rVV10 force constants in VASP, 4 runs (100 atoms): 414 to 685 s each on 16 vCPUs (AMD EPYC, Intel Xeon).", "r²SCAN+rVV10 elastic constants in VASP, 5 runs (100 atoms): 738 to 997 s each on 16 vCPUs (AMD EPYC, Intel Xeon).", "HSE06 levels in VASP, 4 runs (100 atoms): 168 to 626 s each on 16 vCPUs (AMD EPYC, Intel Xeon).", "r²SCAN optical spectrum in VASP, 4 runs (100 atoms): 338 to 1,038 s each on 16 vCPUs (AMD EPYC, Intel Xeon)."]}